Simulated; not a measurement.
{"formula": "NaGaSiSe4", "space_group": "Cmcm", "property": "Bader charges", "method": {"name": "r²SCAN+rVV10, with Bader's analysis of the density", "program": "our DFT code", "known_error": "In our tests on over 100 crystals, our DFT code's and VASP's mean charges of an element differed by 0.01 e in the median, and by about 0.3 e at most, in perchlorates, where our DFT code's match a calculation with all the electrons."}, "notes": ["Sites are numbered by element in the order of the structure's list, and are given only where an element's atoms differ by 0.05 e or more.", "A Bader charge is not an oxidation state: in a salt it's usually smaller, and in an alloy it also counts how the atoms share the space.", "Our own script averages the atoms' charges, and gives any maximum of the density on a bond between two like atoms of a non-metal or metalloid to those atoms.", "The remaining notes are on the crystal's structure and ground state.", "The gap in r²SCAN+rVV10 is typically 20 to 30% too narrow, by our tests."], "values": {"mean_charges_e": {"Na": 0.86, "Ga": 1.12, "Si": 2.27, "Se": -1.06}, "charges_of_unlike_sites_e": {"Se1": -1.03, "Se2": -1.09}, "mean_basin_volumes_Å3": {"Na": 9.4, "Ga": 14.6, "Si": 8.4, "Se": 36.2}}, "structure": {"cell": {"a": 8, "b": 11.865, "c": 7.463}, "sites": [["Na", "4a", 0, 0, 0], ["Ga", "4c", 0, 0.3677, 0.25], ["Si", "4c", 0, 0.6338, 0.25], ["Se", "8f", 0, 0.2471, 0.5107], ["Se", "8g", 0.2176, 0.5092, 0.25]], "relaxed_in": "r²SCAN+rVV10", "starting_structure": "a calculated one from the Alexandria database"}, "ground_state": {"method": "r²SCAN+rVV10", "program": "our DFT code", "energy_above_hull_meV_per_atom": 46, "magnetic_order": "none"}, "run_times": {"this_property": ["Our DFT code, r²SCAN+rVV10 single point with Bader charges (14 atoms, 128 k-points): 52 s on 4 vCPUs (Intel Xeon)."]}}